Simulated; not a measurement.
{"pair": "He–Re", "atomic_numbers": [2, 75], "series": ["Short-range repulsion between He and another atom", "Short-range repulsion between Re and another atom"], "about": "The energy of two neutral atoms as they're pushed together, over that of the separate atoms in the same method. It sets how an ion scatters and slows in plasma etching, sputtering and implantation. Each value is that of the lowest electronic state found with the nuclei at rest. A real collision can be too fast to stay in that state, and can eject electrons, and in a solid the neighbours change the last few eV.", "method": "All-electron calculations in PySCF, spin-unrestricted, with scalar relativity (spin-free X2C), Gaussian nuclei, density fitting and no spin–orbit coupling. The basis is Dyall's uncontracted all-electron triple-zeta one, to which we added even-tempered diffuse functions, and d and f functions in its gaps. It has no counterpoise correction. Of the functionals, r²SCAN is the main one, and only ωB97M-V has a term for dispersion.", "search": "At each distance r²SCAN searched the spins and the numbers of filled σ, π, δ and φ orbitals, in the like double-zeta basis, with real orbitals and the symmetry C2v. It moved one electron at a time, tried the neighbouring distances' configurations and orbitals, and tried opposite spins on the two atoms. The other methods ranked up to twelve of its configurations within 2 eV of its lowest, in that basis. Its own lowest few and each of theirs were then run in the triple-zeta basis, where each method gives its lowest. They all start from r²SCAN's orbitals, so they can miss a state that it puts higher or lacks, as where Hartree–Fock would part the two spins further, or slide into another of the same symmetry. No solution's stability was tested, so one may be a saddle point, and too high. For each free atom, up to eight within 2 eV were run in every method. A d-block atom was also run from every high-spin filling of its s and d orbitals, and of their hybrids. Under about 100 eV, Hartree–Fock then made a like search of its own for the pair, and gives the lower of its two results. MP2 and CCSD(T) weren't run on that search's states.", "correlated_methods": "CCSD(T) is unrestricted MP2 in the triple-zeta basis, plus the difference between CCSD(T) and MP2 in the double-zeta one, without its highest empty orbitals. For the pair it's the lowest over the configurations that are lowest in r²SCAN, ωB97M-V or MP2. A run with an amplitude over 0.6 has broken down, and isn't counted, for the pair or for an atom. CCSD(T) also needs the same Hartree–Fock determinant in both bases. So under 100 eV it isn't given where a jump in the difference between their MP2 correlation energies suggests otherwise, as at about 0.2% of points. MP2 and CCSD(T) correlate the outer 31 of the 77 electrons, and are given only at distances where a gap still lies between those and the rest. In MP2 tests of four heavy pairs that freeze shallow shells, that raised the repulsion by up to 4% at 20 to 110 eV, and by up to 16% at a few eV.", "formulas": "ZBL, Kr–C and Molière aren't calculations of this pair. They're the general screened Coulomb formulas that simulators of sputtering and implantation use, with the last two on Firsov's screening length, as in SDTrimSP's manual (Mutzke et al., report IPP 2019-02).", "numerical_checks": "A sample of 89 pairs was searched again, about twice as widely. Atoms with open d shells are the hardest to search, and there is one such atom in 39 of those pairs, and two in 14. Of the sample's 1845 distances, the second search was over 0.05 eV lower at 5 (at worst by 0.08 eV, for Mg–La at 2.2 Å, or 4% of its energy of 2.11 eV), and the first at 4 (at worst by 0.12 eV, for Br–Zr at 2 Å, or 7.1% of its energy of -1.67 eV). At 24 test geometries of 12 pairs, a much finer grid, exact integrals on the same density, and dropping fewer nearly dependent functions each moved r²SCAN's repulsion by at most 0.004 eV, and at most 0.7%.", "lab_check": "This sort of pair hasn't been checked against measurements, which we have only for pairs of noble gases. Pairs of noble gases missed our check against 26 curves of 14 pairs, which were fitted to the scattering of fast beams between 1954 and 1974, and mostly come from one review (Leonas, Sov. Phys. Usp. 15, 266 (1973)). At the middles of those curves, from 0.4 to 78 eV, r²SCAN's closest approach is off by a mean 5.4% (the mark was 5%, the signed mean is +3.7% and the worst 13%), CCSD(T)'s by 5.4% and the ZBL formula's by 9.7%. In its changes between pairs, of a mean 0.61 Å, r²SCAN is off by 21% (the mark was a third), with the right sign in 219 of the 222 over 0.1 Å.", "doubts": ["All the methods lack spin–orbit coupling, which is strong in Re. In rough tests of six pairs with W, Pt, Pb or Bi (smeared r²SCAN without spin, in the double-zeta basis), it raised the repulsion by 8 to 48% at 2 to 5 eV, and moved it by up to 5% near 35 eV, and by at most 0.6% over 200 eV. So the last few eV are probably too low, and the free atom's spin needn't be the real one's.", "Some of these results are doubtful; see the notes after them."], "free_atoms_in_r²SCAN": {"He": {"spin": 0, "highest_filled_level_eV": -16.54}, "Re": {"spin": 5, "highest_filled_level_eV": -4.91}}, "energies_eV": [{"distance_Å": 0.1, "r²SCAN": 9246.4, "LDA": 9244.3, "PBE0": 9245.1, "ωB97M-V": 9245.7, "Hartree–Fock": 9246.0, "MP2": 9244.2, "CCSD(T)": 9244.3, "ZBL": 10186.5, "Kr–C": 9628.6, "Molière": 9210.1}, {"distance_Å": 0.125, "r²SCAN": 6319.8, "LDA": 6317.3, "PBE0": 6318.4, "ωB97M-V": 6319.1, "Hartree–Fock": 6319.4, "MP2": 6317.5, "CCSD(T)": 6317.6, "ZBL": 7031.9, "Kr–C": 6573.3, "Molière": 6298.9}, {"distance_Å": 0.15, "r²SCAN": 4515.1, "LDA": 4512.8, "PBE0": 4513.8, "ωB97M-V": 4514.4, "Hartree–Fock": 4514.6, "MP2": 4512.5, "CCSD(T)": 4512.7, "ZBL": 5096.8, "Kr–C": 4726.6, "Molière": 4539.5}, {"distance_Å": 0.2, "r²SCAN": 2501.7, "LDA": 2500.4, "PBE0": 2500.8, "ωB97M-V": 2501.3, "Hartree–Fock": 2501.1, "MP2": 2498.9, "CCSD(T)": 2499.1, "ZBL": 2942.5, "Kr–C": 2704.9, "Molière": 2624.4}, {"distance_Å": 0.25, "r²SCAN": 1518.6, "LDA": 1517.4, "PBE0": 1518.0, "ωB97M-V": 1518.4, "Hartree–Fock": 1518.4, "MP2": 1516.0, "CCSD(T)": 1516.2, "ZBL": 1844.2, "Kr–C": 1689.3, "Molière": 1672.8}, {"distance_Å": 0.3, "r²SCAN": 992.5, "LDA": 991.0, "PBE0": 992.1, "ωB97M-V": 992.6, "Hartree–Fock": 993.3, "MP2": 990.3, "CCSD(T)": 990.8, "ZBL": 1221.3, "Kr–C": 1116.3, "Molière": 1138.5}, {"distance_Å": 0.35, "r²SCAN": 681.6, "LDA": 679.9, "PBE0": 681.3, "ωB97M-V": 681.8, "Hartree–Fock": 683.3, "MP2": 679.8, "CCSD(T)": 680.4, "ZBL": 842.3, "Kr–C": 767.7, "Molière": 811.2}, {"distance_Å": 0.4, "r²SCAN": 482.2, "LDA": 480.3, "PBE0": 482.0, "ωB97M-V": 482.5, "Hartree–Fock": 484.5, "MP2": 480.6, "CCSD(T)": 481.4, "ZBL": 599.7, "Kr–C": 544.2, "Molière": 597.2}, {"distance_Å": 0.45, "r²SCAN": 347.8, "LDA": 346.1, "PBE0": 347.7, "ωB97M-V": 348.2, "Hartree–Fock": 350.3, "MP2": 346.4, "CCSD(T)": 347.3, "ZBL": 438.0, "Kr–C": 395.2, "Molière": 450.3}, {"distance_Å": 0.5, "r²SCAN": 254.9, "LDA": 253.1, "PBE0": 254.9, "ωB97M-V": 255.2, "Hartree–Fock": 257.6, "MP2": 253.6, "CCSD(T)": 254.2, "ZBL": 326.8, "Kr–C": 292.8, "Molière": 345.6}, {"distance_Å": 0.6, "r²SCAN": 143.0, "LDA": 141.3, "PBE0": 143.0, "ωB97M-V": 143.2, "Hartree–Fock": 145.9, "MP2": 142.0, "CCSD(T)": 142.6, "ZBL": 191.3, "Kr–C": 168.6, "Molière": 211.4}, {"distance_Å": 0.7, "r²SCAN": 84.38, "LDA": 82.67, "PBE0": 84.37, "ωB97M-V": 84.63, "Hartree–Fock": 87.43, "MP2": 83.69, "CCSD(T)": 84.2, "ZBL": 117.9, "Kr–C": 102.2, "Molière": 133.9}, {"distance_Å": 0.8, "r²SCAN": 51.62, "LDA": 49.91, "PBE0": 51.59, "ωB97M-V": 51.87, "Hartree–Fock": 54.59, "MP2": 51.2, "CCSD(T)": 51.64, "ZBL": 75.47, "Kr–C": 64.34, "Molière": 86.73}, {"distance_Å": 0.9, "r²SCAN": 32.27, "LDA": 30.59, "PBE0": 32.22, "ωB97M-V": 32.49, "Hartree–Fock": 34.96, "MP2": 32.05, "CCSD(T)": 32.39, "ZBL": 49.78, "Kr–C": 41.74, "Molière": 57.15}, {"distance_Å": 1.0, "r²SCAN": 20.37, "LDA": 18.87, "PBE0": 20.41, "ωB97M-V": 20.67, "Hartree–Fock": 22.78, "MP2": 20.42, "CCSD(T)": 20.65, "ZBL": 33.62, "Kr–C": 27.71, "Molière": 38.14}, {"distance_Å": 1.1, "r²SCAN": 12.98, "LDA": 11.73, "PBE0": 12.98, "ωB97M-V": 13.23, "Hartree–Fock": 15.15, "MP2": 13.14, "CCSD(T)": 13.32, "ZBL": 23.15, "Kr–C": 18.73, "Molière": 25.72}, {"distance_Å": 1.2, "r²SCAN": 8.462, "LDA": 7.285, "PBE0": 8.417, "ωB97M-V": 8.633, "Hartree–Fock": 10.38, "MP2": 8.742, "CCSD(T)": 8.761, "ZBL": 16.22, "Kr–C": 12.83, "Molière": 17.49}, {"distance_Å": 1.3, "r²SCAN": 5.742, "LDA": 4.657, "PBE0": 5.695, "ωB97M-V": 5.868, "Hartree–Fock": 7.454, "MP2": 6.151, "CCSD(T)": 6.029, "ZBL": 11.53, "Kr–C": 8.893, "Molière": 11.97}, {"distance_Å": 1.4, "r²SCAN": 4.169, "LDA": 3.178, "PBE0": 4.125, "ωB97M-V": 4.255, "Hartree–Fock": 5.313, "MP2": 4.654, "CCSD(T)": 4.443, "ZBL": 8.315, "Kr–C": 6.217, "Molière": 8.247}, {"distance_Å": 1.5, "r²SCAN": 3.228, "LDA": 2.405, "PBE0": 3.262, "ωB97M-V": 3.35, "Hartree–Fock": 3.883, "MP2": 3.438, "CCSD(T)": 3.449, "ZBL": 6.07, "Kr–C": 4.378, "Molière": 5.71}, {"distance_Å": 1.6, "r²SCAN": 2.342, "LDA": 1.955, "PBE0": 2.404, "ωB97M-V": 2.564, "Hartree–Fock": 2.929, "MP2": 2.567, "CCSD(T)": 2.563, "ZBL": 4.482, "Kr–C": 3.101, "Molière": 3.971}, {"distance_Å": 1.8, "r²SCAN": 1.341, "LDA": 1.076, "PBE0": 1.408, "ωB97M-V": 1.526, "Hartree–Fock": 1.798, "MP2": 1.554, "CCSD(T)": 1.54, "ZBL": 2.523, "Kr–C": 1.578, "Molière": 1.942}, {"distance_Å": 2.0, "r²SCAN": 0.831, "LDA": 0.641, "PBE0": 0.885, "ωB97M-V": 0.96, "Hartree–Fock": 1.167, "MP2": 0.991, "CCSD(T)": 0.982, "ZBL": 1.474, "Kr–C": 0.815, "Molière": 0.962}, {"distance_Å": 2.2, "r²SCAN": 0.534, "LDA": 0.383, "PBE0": 0.565, "ωB97M-V": 0.606, "Hartree–Fock": 0.767, "MP2": 0.633, "CCSD(T)": 0.628, "ZBL": 0.888, "Kr–C": 0.426, "Molière": 0.481}, {"distance_Å": 2.4, "r²SCAN": 0.348, "LDA": 0.218, "PBE0": 0.355, "ωB97M-V": 0.373, "Hartree–Fock": 0.501, "MP2": 0.395, "CCSD(T)": 0.392, "ZBL": 0.55, "Kr–C": 0.224, "Molière": 0.243}, {"distance_Å": 2.6, "r²SCAN": 0.226, "LDA": 0.114, "PBE0": 0.217, "ωB97M-V": 0.222, "Hartree–Fock": 0.324, "MP2": 0.239, "CCSD(T)": 0.237, "ZBL": 0.348, "Kr–C": 0.119, "Molière": 0.123}, {"distance_Å": 2.8, "r²SCAN": 0.147, "LDA": 0.052, "PBE0": 0.129, "ωB97M-V": 0.128, "Hartree–Fock": 0.208, "MP2": 0.14, "CCSD(T)": 0.138, "ZBL": 0.224, "Kr–C": 0.063, "Molière": 0.063}, {"distance_Å": 3.0, "r²SCAN": 0.095, "LDA": 0.017, "PBE0": 0.073, "ωB97M-V": 0.07, "Hartree–Fock": 0.133, "MP2": 0.078, "CCSD(T)": 0.077, "ZBL": 0.146, "Kr–C": 0.034, "Molière": 0.032}, {"distance_Å": 3.25, "r²SCAN": 0.054, "LDA": -0.003, "PBE0": 0.034, "ωB97M-V": 0.031, "Hartree–Fock": 0.075, "MP2": 0.034, "CCSD(T)": 0.034, "ZBL": 0.087, "Kr–C": 0.016, "Molière": 0.014}], "closest_approach": {"about": "The turning point of a head-on collision with that energy in the centre-of-mass frame, by interpolating each method's energies.", "values": [{"energy_eV": 1, "distance_Å": {"r²SCAN": 1.92, "LDA": 1.827, "PBE0": 1.946, "ωB97M-V": 1.982, "Hartree–Fock": 2.073, "MP2": 1.996, "CCSD(T)": 1.992, "ZBL": 2.152, "Kr–C": 1.938, "Molière": 1.989}, "formulas'_errors_in_%_of_r²SCAN's_distance": {"ZBL": 12.1, "Kr–C": 0.9, "Molière": 3.6}, "of_the_methods_but_Hartree–Fock": {"spread_in_%_of_r²SCAN's_distance": 8.8, "against_ZBL": "all stop the atoms closer together"}}, {"energy_eV": 3, "distance_Å": {"r²SCAN": 1.524, "LDA": 1.418, "PBE0": 1.529, "ωB97M-V": 1.542, "Hartree–Fock": 1.591, "MP2": 1.546, "CCSD(T)": 1.547, "ZBL": 1.738, "Kr–C": 1.61, "Molière": 1.678}, "formulas'_errors_in_%_of_r²SCAN's_distance": {"ZBL": 14.0, "Kr–C": 5.6, "Molière": 10.1}, "of_the_methods_but_Hartree–Fock": {"spread_in_%_of_r²SCAN's_distance": 8.5, "against_ZBL": "all stop the atoms closer together"}}, {"energy_eV": 10, "distance_Å": {"r²SCAN": 1.16, "LDA": 1.133, "PBE0": 1.159, "ωB97M-V": 1.165, "Hartree–Fock": 1.211, "MP2": 1.166, "CCSD(T)": 1.167, "ZBL": 1.343, "Kr–C": 1.268, "Molière": 1.348}, "formulas'_errors_in_%_of_r²SCAN's_distance": {"ZBL": 15.8, "Kr–C": 9.3, "Molière": 16.2}, "of_the_methods_but_Hartree–Fock": {"spread_in_%_of_r²SCAN's_distance": 2.9, "against_ZBL": "all stop the atoms closer together"}}, {"energy_eV": 30, "distance_Å": {"r²SCAN": 0.916, "LDA": 0.904, "PBE0": 0.915, "ωB97M-V": 0.917, "Hartree–Fock": 0.935, "MP2": 0.914, "CCSD(T)": 0.917, "ZBL": 1.03, "Kr–C": 0.98, "Molière": 1.061}, "formulas'_errors_in_%_of_r²SCAN's_distance": {"ZBL": 12.5, "Kr–C": 7.0, "Molière": 15.8}, "of_the_methods_but_Hartree–Fock": {"spread_in_%_of_r²SCAN's_distance": 1.5, "against_ZBL": "all stop the atoms closer together"}}, {"energy_eV": 100, "distance_Å": {"r²SCAN": 0.667, "LDA": 0.664, "PBE0": 0.667, "ωB97M-V": 0.667, "Hartree–Fock": 0.673, "MP2": 0.665, "CCSD(T)": 0.666, "ZBL": 0.736, "Kr–C": 0.704, "Molière": 0.767}, "formulas'_errors_in_%_of_r²SCAN's_distance": {"ZBL": 10.4, "Kr–C": 5.6, "Molière": 15.0}, "of_the_methods_but_Hartree–Fock": {"spread_in_%_of_r²SCAN's_distance": 0.6, "against_ZBL": "all stop the atoms closer together"}}, {"energy_eV": 300, "distance_Å": {"r²SCAN": 0.4735, "LDA": 0.4726, "PBE0": 0.4735, "ωB97M-V": 0.4737, "Hartree–Fock": 0.4749, "MP2": 0.4728, "CCSD(T)": 0.4732, "ZBL": 0.515, "Kr–C": 0.4958, "Molière": 0.528}, "formulas'_errors_in_%_of_r²SCAN's_distance": {"ZBL": 8.8, "Kr–C": 4.7, "Molière": 11.5}, "of_the_methods_but_Hartree–Fock": {"spread_in_%_of_r²SCAN's_distance": 0.2, "against_ZBL": "all stop the atoms closer together"}}, {"energy_eV": 1000, "distance_Å": {"r²SCAN": 0.2991, "LDA": 0.2989, "PBE0": 0.299, "ωB97M-V": 0.2991, "Hartree–Fock": 0.2991, "MP2": 0.2988, "CCSD(T)": 0.2988, "ZBL": 0.3263, "Kr–C": 0.3142, "Molière": 0.3185}, "formulas'_errors_in_%_of_r²SCAN's_distance": {"ZBL": 9.1, "Kr–C": 5.1, "Molière": 6.5}, "of_the_methods_but_Hartree–Fock": {"spread_in_%_of_r²SCAN's_distance": 0.1, "against_ZBL": "all stop the atoms closer together"}}, {"energy_eV": 3000, "distance_Å": {"r²SCAN": 0.1836, "LDA": 0.1836, "PBE0": 0.1836, "ωB97M-V": 0.1836, "Hartree–Fock": 0.1836, "MP2": 0.1835, "CCSD(T)": 0.1835, "ZBL": 0.1981, "Kr–C": 0.19, "Molière": 0.1868}, "formulas'_errors_in_%_of_r²SCAN's_distance": {"ZBL": 7.9, "Kr–C": 3.5, "Molière": 1.7}, "of_the_methods_but_Hartree–Fock": {"spread_in_%_of_r²SCAN's_distance": 0.0, "against_ZBL": "all stop the atoms closer together"}}]}, "momentum_transfer_cross_section": {"about": "The classical scattering integral of 1 − cos θ over the impact area, at that energy in the centre-of-mass frame, by our own quadrature. A calculated curve counts only where it's positive, so the pair's attraction is left out. The nuclear stopping is the energy that the moving atom loses to one at rest, integrated over the impact area, and so is that area times half its loss in a head-on collision. It's for the elements' mean masses, and leaves out electronic stopping.", "values": [{"energy_eV": 100, "area_Å²": {"r²SCAN": 1.72, "LDA": 1.69, "PBE0": 1.72, "ωB97M-V": 1.72, "Hartree–Fock": 1.76, "MP2": 1.71, "CCSD(T)": 1.71, "ZBL": 2.12, "Kr–C": 1.94, "Molière": 2.3}, "formulas'_errors_in_%_of_r²SCAN's_area": {"ZBL": 23.5, "Kr–C": 12.9, "Molière": 33.9}, "nuclear_stopping": {"He on Re": {"energy_in_the_laboratory_eV": 102, "eV_Å²": {"r²SCAN": 7.23, "ZBL": 8.93}}, "Re on He": {"energy_in_the_laboratory_eV": 4752, "eV_Å²": {"r²SCAN": 336.0, "ZBL": 415.0}}}}, {"energy_eV": 300, "area_Å²": {"r²SCAN": 0.907, "LDA": 0.902, "PBE0": 0.907, "ωB97M-V": 0.907, "Hartree–Fock": 0.915, "MP2": 0.903, "CCSD(T)": 0.905, "ZBL": 1.09, "Kr–C": 1.0, "Molière": 1.17}, "formulas'_errors_in_%_of_r²SCAN's_area": {"ZBL": 19.8, "Kr–C": 10.5, "Molière": 28.8}, "nuclear_stopping": {"He on Re": {"energy_in_the_laboratory_eV": 306, "eV_Å²": {"r²SCAN": 11.4, "ZBL": 13.7}}, "Re on He": {"energy_in_the_laboratory_eV": 14256, "eV_Å²": {"r²SCAN": 533.0, "ZBL": 638.0}}}}, {"energy_eV": 1000, "area_Å²": {"r²SCAN": 0.392, "LDA": 0.392, "PBE0": 0.392, "ωB97M-V": 0.392, "Hartree–Fock": 0.393, "MP2": 0.391, "CCSD(T)": 0.392, "ZBL": 0.464, "Kr–C": 0.43, "Molière": 0.464}, "formulas'_errors_in_%_of_r²SCAN's_area": {"ZBL": 18.2, "Kr–C": 9.7, "Molière": 18.4}, "nuclear_stopping": {"He on Re": {"energy_in_the_laboratory_eV": 1021, "eV_Å²": {"r²SCAN": 16.5, "ZBL": 19.5}}, "Re on He": {"energy_in_the_laboratory_eV": 47521, "eV_Å²": {"r²SCAN": 768.0, "ZBL": 908.0}}}}, {"energy_eV": 3000, "area_Å²": {"r²SCAN": 0.158, "LDA": 0.157, "PBE0": 0.157, "ωB97M-V": 0.158, "Hartree–Fock": 0.157, "MP2": 0.157, "CCSD(T)": 0.157, "ZBL": 0.186, "Kr–C": 0.172, "Molière": 0.172}, "formulas'_errors_in_%_of_r²SCAN's_area": {"ZBL": 18.1, "Kr–C": 9.1, "Molière": 9.0}, "nuclear_stopping": {"He on Re": {"energy_in_the_laboratory_eV": 3064, "eV_Å²": {"r²SCAN": 19.9, "ZBL": 23.5}}, "Re on He": {"energy_in_the_laboratory_eV": 142564, "eV_Å²": {"r²SCAN": 925.0, "ZBL": 1090.0}}}}]}, "electronic_states": {"about": "In r²SCAN. The screening is the energy as a share of the bare nuclei's repulsion. The spin is the excess of electrons with one spin over those with the other, or 2S. Where S² is well over S(S + 1), the determinant mixes several spin states, and its spin needn't be the true ground state's. Other methods' spins are given where their lowest configuration's differs. A dipole is positive if the second atom's end is. The next configuration's energy is over the lowest's, and is given only where one that was run lies within 1 eV. It has to differ in its numbers of σ, π, δ or φ electrons, or of doubly filled orbitals.", "values": [{"distance_Å": 0.1, "screening": 0.428, "electrons": "27 σ, 31 π, 15 δ, 4 φ", "spin": 3, "S²": 3.76, "highest_filled_level_eV": -5.15, "dipole_D": 0.12, "next_configuration_eV": 0.18, "starts_tried": 23}, {"distance_Å": 0.125, "screening": 0.366, "electrons": "27 σ, 31 π, 15 δ, 4 φ", "spin": 3, "S²": 3.76, "highest_filled_level_eV": -5.13, "dipole_D": 0.12, "next_configuration_eV": 0.1, "starts_tried": 20}, {"distance_Å": 0.15, "screening": 0.314, "electrons": "27 σ, 31 π, 15 δ, 4 φ", "spin": 3, "S²": 3.76, "highest_filled_level_eV": -5.12, "dipole_D": 0.14, "next_configuration_eV": 0.02, "starts_tried": 22}, {"distance_Å": 0.2, "screening": 0.232, "electrons": "27 σ, 32 π, 14 δ, 4 φ", "spin": 3, "S²": 3.75, "highest_filled_level_eV": -5.02, "dipole_D": -0.05, "next_configuration_eV": 0.12, "starts_tried": 18}, {"distance_Å": 0.25, "screening": 0.176, "electrons": "27 σ, 32 π, 14 δ, 4 φ", "spin": 3, "S²": 3.75, "highest_filled_level_eV": -5.01, "dipole_D": -0.01, "next_configuration_eV": 0.22, "starts_tried": 23}, {"distance_Å": 0.3, "screening": 0.138, "electrons": "27 σ, 32 π, 14 δ, 4 φ", "spin": 3, "S²": 3.76, "highest_filled_level_eV": -4.99, "dipole_D": 0.05, "next_configuration_eV": 0.27, "starts_tried": 21}, {"distance_Å": 0.35, "screening": 0.11, "electrons": "27 σ, 32 π, 14 δ, 4 φ", "spin": 3, "S²": 3.76, "highest_filled_level_eV": -4.93, "dipole_D": 0.13, "next_configuration_eV": 0.23, "starts_tried": 20}, {"distance_Å": 0.4, "screening": 0.0893, "electrons": "27 σ, 32 π, 14 δ, 4 φ", "spin": 3, "S²": 3.76, "highest_filled_level_eV": -4.84, "dipole_D": 0.19, "next_configuration_eV": 0.16, "starts_tried": 19}, {"distance_Å": 0.45, "screening": 0.0725, "electrons": "27 σ, 32 π, 14 δ, 4 φ", "spin": 3, "S²": 3.76, "highest_filled_level_eV": -4.75, "dipole_D": 0.23, "next_configuration_eV": 0.09, "starts_tried": 18}, {"distance_Å": 0.5, "screening": 0.059, "electrons": "28 σ, 32 π, 13 δ, 4 φ", "spin": 1, "S²": 0.76, "highest_filled_level_eV": -6.0, "dipole_D": 0.78, "spin_in_other_methods": {"Hartree–Fock": 3}, "next_configuration_eV": 0.1, "starts_tried": 17}, {"distance_Å": 0.6, "screening": 0.0397, "electrons": "28 σ, 32 π, 13 δ, 4 φ", "spin": 1, "S²": 0.76, "highest_filled_level_eV": -6.0, "dipole_D": 1.02, "spin_in_other_methods": {"Hartree–Fock": 3}, "next_configuration_eV": 0.44, "starts_tried": 15}, {"distance_Å": 0.7, "screening": 0.0273, "electrons": "28 σ, 32 π, 13 δ, 4 φ", "spin": 1, "S²": 0.76, "highest_filled_level_eV": -5.87, "dipole_D": 1.15, "spin_in_other_methods": {"Hartree–Fock": 3}, "next_configuration_eV": 0.47, "starts_tried": 15}, {"distance_Å": 0.8, "screening": 0.0191, "electrons": "28 σ, 32 π, 13 δ, 4 φ", "spin": 1, "S²": 0.76, "highest_filled_level_eV": -5.69, "dipole_D": 1.14, "spin_in_other_methods": {"Hartree–Fock": 3}, "next_configuration_eV": 0.32, "starts_tried": 17}, {"distance_Å": 0.9, "screening": 0.0134, "electrons": "28 σ, 32 π, 13 δ, 4 φ", "spin": 1, "S²": 0.76, "highest_filled_level_eV": -5.51, "dipole_D": 1.0, "spin_in_other_methods": {"Hartree–Fock": 3}, "next_configuration_eV": 0.1, "starts_tried": 20}, {"distance_Å": 1.0, "screening": 0.00943, "electrons": "27 σ, 32 π, 14 δ, 4 φ", "spin": 3, "S²": 3.75, "highest_filled_level_eV": -4.01, "dipole_D": 0.72, "spin_in_other_methods": {"LDA": 1, "ωB97M-V": 1, "MP2": 1, "CCSD(T)": 1}, "next_configuration_eV": 0.09, "starts_tried": 18}, {"distance_Å": 1.1, "screening": 0.00661, "electrons": "27 σ, 32 π, 14 δ, 4 φ", "spin": 3, "S²": 3.75, "highest_filled_level_eV": -3.86, "dipole_D": 0.65, "spin_in_other_methods": {"LDA": 1}, "next_configuration_eV": 0.04, "starts_tried": 19}, {"distance_Å": 1.2, "screening": 0.0047, "electrons": "28 σ, 31 π, 14 δ, 4 φ", "spin": 3, "S²": 3.79, "highest_filled_level_eV": -4.63, "dipole_D": 0.14, "next_configuration_eV": 0.02, "starts_tried": 19}, {"distance_Å": 1.3, "screening": 0.00346, "electrons": "28 σ, 31 π, 14 δ, 4 φ", "spin": 3, "S²": 3.81, "highest_filled_level_eV": -4.55, "dipole_D": -0.21, "next_configuration_eV": 0.07, "starts_tried": 19}, {"distance_Å": 1.4, "screening": 0.0027, "electrons": "28 σ, 31 π, 14 δ, 4 φ", "spin": 3, "S²": 3.84, "highest_filled_level_eV": -4.51, "dipole_D": -0.59, "spin_in_other_methods": {"Hartree–Fock": 5}, "next_configuration_eV": 0.12, "starts_tried": 20}, {"distance_Å": 1.5, "screening": 0.00224, "electrons": "29 σ, 30 π, 14 δ, 4 φ", "spin": 5, "S²": 8.78, "highest_filled_level_eV": -4.51, "dipole_D": -2.49, "spin_in_other_methods": {"LDA": 3, "PBE0": 3, "ωB97M-V": 3}, "next_configuration_eV": 0.07, "starts_tried": 21}, {"distance_Å": 1.6, "screening": 0.00173, "electrons": "29 σ, 30 π, 14 δ, 4 φ", "spin": 5, "S²": 8.78, "highest_filled_level_eV": -4.6, "dipole_D": -2.36, "next_configuration_eV": 0.42, "starts_tried": 17}, {"distance_Å": 1.8, "screening": 0.00112, "electrons": "29 σ, 30 π, 14 δ, 4 φ", "spin": 5, "S²": 8.78, "highest_filled_level_eV": -4.46, "dipole_D": -2.03, "next_configuration_eV": 0.63, "starts_tried": 16}, {"distance_Å": 2.0, "screening": 0.000769, "electrons": "29 σ, 30 π, 14 δ, 4 φ", "spin": 5, "S²": 8.79, "highest_filled_level_eV": -4.46, "dipole_D": -1.67, "next_configuration_eV": 0.79, "starts_tried": 16}, {"distance_Å": 2.2, "screening": 0.000544, "electrons": "29 σ, 30 π, 14 δ, 4 φ", "spin": 5, "S²": 8.79, "highest_filled_level_eV": -4.52, "dipole_D": -1.34, "next_configuration_eV": 0.92, "starts_tried": 17}, {"distance_Å": 2.4, "screening": 0.000386, "electrons": "29 σ, 30 π, 14 δ, 4 φ", "spin": 5, "S²": 8.79, "highest_filled_level_eV": -4.6, "dipole_D": -1.04, "starts_tried": 17}, {"distance_Å": 2.6, "screening": 0.000272, "electrons": "29 σ, 30 π, 14 δ, 4 φ", "spin": 5, "S²": 8.79, "highest_filled_level_eV": -4.68, "dipole_D": -0.8, "starts_tried": 17}, {"distance_Å": 2.8, "screening": 0.00019, "electrons": "29 σ, 30 π, 14 δ, 4 φ", "spin": 5, "S²": 8.79, "highest_filled_level_eV": -4.75, "dipole_D": -0.6, "starts_tried": 17}, {"distance_Å": 3.0, "screening": 0.000132, "electrons": "29 σ, 30 π, 14 δ, 4 φ", "spin": 5, "S²": 8.79, "highest_filled_level_eV": -4.8, "dipole_D": -0.43, "starts_tried": 13}, {"distance_Å": 3.25, "screening": 8.17e-05, "electrons": "29 σ, 30 π, 14 δ, 4 φ", "spin": 5, "S²": 8.79, "highest_filled_level_eV": -4.84, "dipole_D": -0.28, "starts_tried": 13}]}, "convergence_with_the_basis": [{"distance_Å": 0.2, "r²SCAN_eV": {"double_zeta": 2506.6, "triple_zeta": 2501.7, "quadruple_zeta": 2500.7}, "triple_over_quadruple_in_%": 0.0}, {"distance_Å": 0.5, "r²SCAN_eV": {"double_zeta": 257.4, "triple_zeta": 254.9, "quadruple_zeta": 254.3}, "triple_over_quadruple_in_%": 0.2}, {"distance_Å": 0.9, "r²SCAN_eV": {"double_zeta": 32.73, "triple_zeta": 32.27, "quadruple_zeta": 32.18}, "triple_over_quadruple_in_%": 0.3}, {"distance_Å": 1.5, "r²SCAN_eV": {"double_zeta": 3.257, "triple_zeta": 3.228, "quadruple_zeta": 3.22}, "triple_over_quadruple_in_%": 0.2}], "against_VASP": {"about": "How close VASP's PAW files can come. These are other runs than those above: r²SCAN without spin and with Fermi smearing of 0.3 eV, for the pair and its atoms, so that both codes treat spin and occupations alike. The values are free energies. VASP had its PBE-made files, a cubic box of 11 Å and the stated cutoff. Its error is against PySCF with all electrons, and includes those of its frozen cores, its overlapping spheres, its cutoff and its box, and that of PySCF's basis. The box's reached 3.5% in tests with Cs, at 3 eV. VASP's error is given as a percentage only where the all-electron repulsion is over 3 eV. A null is a run that didn't converge or finish, as VASP's may not where its spheres overlap far.", "values": [{"distance_Å": 0.6, "all_electrons_eV": 140.1, "VASP_eV": {"He and Re at 400 eV": 100.8, "He and Re_pv at 400 eV": 166.1, "He_GW and Re_sv_GW at 900 eV": 146.9}, "error_in_%": {"He and Re at 400 eV": -28.0, "He and Re_pv at 400 eV": 18.6, "He_GW and Re_sv_GW at 900 eV": 4.9}}, {"distance_Å": 0.7, "all_electrons_eV": 81.49, "VASP_eV": {"He and Re at 400 eV": 63.31, "He and Re_pv at 400 eV": 101.5, "He_GW and Re_sv_GW at 900 eV": 88.16}, "error_in_%": {"He and Re at 400 eV": -22.3, "He and Re_pv at 400 eV": 24.5, "He_GW and Re_sv_GW at 900 eV": 8.2}}, {"distance_Å": 0.8, "all_electrons_eV": 48.72, "VASP_eV": {"He and Re at 400 eV": 40.19, "He and Re_pv at 400 eV": 60.84, "He_GW and Re_sv_GW at 900 eV": 52.58}, "error_in_%": {"He and Re at 400 eV": -17.5, "He and Re_pv at 400 eV": 24.9, "He_GW and Re_sv_GW at 900 eV": 7.9}}, {"distance_Å": 0.9, "all_electrons_eV": 29.36, "VASP_eV": {"He and Re at 400 eV": 25.9, "He and Re_pv at 400 eV": 35.89, "He_GW and Re_sv_GW at 900 eV": 30.96}, "error_in_%": {"He and Re at 400 eV": -11.8, "He and Re_pv at 400 eV": 22.3, "He_GW and Re_sv_GW at 900 eV": 5.5}}, {"distance_Å": 1.0, "all_electrons_eV": 17.55, "VASP_eV": {"He and Re at 400 eV": 16.55, "He and Re_pv at 400 eV": 20.76, "He_GW and Re_sv_GW at 900 eV": 18.04}, "error_in_%": {"He and Re at 400 eV": -5.7, "He and Re_pv at 400 eV": 18.3, "He_GW and Re_sv_GW at 900 eV": 2.8}}, {"distance_Å": 1.1, "all_electrons_eV": 10.31, "VASP_eV": {"He and Re at 400 eV": 10.15, "He and Re_pv at 400 eV": 11.67, "He_GW and Re_sv_GW at 900 eV": 10.42}, "error_in_%": {"He and Re at 400 eV": -1.6, "He and Re_pv at 400 eV": 13.2, "He_GW and Re_sv_GW at 900 eV": 1.1}}, {"distance_Å": 1.2, "all_electrons_eV": 5.911, "VASP_eV": {"He and Re at 400 eV": 5.938, "He and Re_pv at 400 eV": 6.376, "He_GW and Re_sv_GW at 900 eV": 5.948}, "error_in_%": {"He and Re at 400 eV": 0.5, "He and Re_pv at 400 eV": 7.9, "He_GW and Re_sv_GW at 900 eV": 0.6}}, {"distance_Å": 1.3, "all_electrons_eV": 3.304, "VASP_eV": {"He and Re at 400 eV": 3.376, "He and Re_pv at 400 eV": 3.446, "He_GW and Re_sv_GW at 900 eV": 3.34}, "error_in_%": {"He and Re at 400 eV": 2.2, "He and Re_pv at 400 eV": 4.3, "He_GW and Re_sv_GW at 900 eV": 1.1}}, {"distance_Å": 1.4, "all_electrons_eV": 1.814, "VASP_eV": {"He and Re at 400 eV": 1.913, "He and Re_pv at 400 eV": 1.883, "He_GW and Re_sv_GW at 900 eV": 1.848}}, {"distance_Å": 1.5, "all_electrons_eV": 1.006, "VASP_eV": {"He and Re at 400 eV": 1.093, "He and Re_pv at 400 eV": 1.062, "He_GW and Re_sv_GW at 900 eV": 1.03}}, {"distance_Å": 1.6, "all_electrons_eV": 0.599, "VASP_eV": {"He and Re at 400 eV": 0.653, "He and Re_pv at 400 eV": 0.646, "He_GW and Re_sv_GW at 900 eV": 0.615}}, {"distance_Å": 1.8, "all_electrons_eV": 0.351, "VASP_eV": {"He and Re at 400 eV": 0.36, "He and Re_pv at 400 eV": 0.383, "He_GW and Re_sv_GW at 900 eV": 0.36}}]}, "notes_on_the_results": {"doubts": ["At 0.1 Å a coupled-cluster amplitude is over 0.25, so one determinant describes the pair poorly, and MP2 and CCSD(T) are less sure there."]}, "run_times": ["a free atom's levels in PySCF, in r²SCAN and then Hartree–Fock, to choose its frozen core, 2 runs (1 atoms): 2 to 19 s each on 16 vCPUs (AMD EPYC).", "all-electron runs of a free atom in PySCF: a search of its configurations in r²SCAN, and then LDA, PBE0, ωB97M-V, Hartree–Fock, MP2 and CCSD(T), 2 runs (1 atoms): 6 to 132 s each on 16 vCPUs (AMD EPYC).", "all-electron runs of the pair at each distance in PySCF: a search of its configurations in r²SCAN, and then LDA, PBE0, ωB97M-V, Hartree–Fock, MP2 and CCSD(T) (2 atoms): 3,343 s on 32 vCPUs (Intel Xeon).", "a search of the pair's configurations, in all-electron Hartree–Fock in PySCF (2 atoms): 1,421 s on 16 vCPUs (AMD EPYC).", "all-electron runs of a free atom in PySCF, from each high-spin filling of its s and d orbitals: r²SCAN, LDA, PBE0, ωB97M-V, Hartree–Fock, MP2 and CCSD(T) (1 atoms): 314 s on 16 vCPUs (Intel Xeon).", "all-electron r²SCAN single points without spin in PySCF, of the pair and its atoms (2 atoms): 80 s on 16 vCPUs (AMD EPYC)."]}